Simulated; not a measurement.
{"formula": "Cs2UO2(P2O7)", "space_group": "Pmmn", "property": "point defect", "of": {"defect": "Sr on Cs's site", "site": ["Cs", "4e", 0.25, 0.0737, 0.4832]}, "method": {"name": "r²SCAN supercell at one k-point, searched from several starting structures in PBEsol, corrected for its size, and set against HSE06's band edges", "program": "VASP 6.6.1, with our DFT code for the band edges and the permittivity, and pydefect 0.10.1 for the correction"}, "notes": ["Charges from +1 to −1 were calculated, in a supercell of 112 atoms whose images lie 12.4 Å apart. There, at one mean-value k-point, away from Γ, VASP relaxed twelve defect structures with PBEsol, and then, with r²SCAN, the best at each charge that the defect held. A relaxation stops, often at its first step in the second functional, once it is predicted to gain under 4 meV more in the first or 8 meV in the second, and that gain is counted. One that runs out of steps may have up to 50 meV left. The size correction (after Kumagai and Oba) uses a static permittivity of 5.4 to 9.0 by axis. Of two sites it is on the one that is lowest at a charge of +1, by 0.20 eV in PBEsol. Its other charges were started only there, and on another site its levels may differ.", "The band edges are HSE06's, by our DFT code, 4.4 eV apart. Aligned by the mean electrostatic potential, HSE06's valence-band top lies 0.84 eV below r²SCAN's, and its conduction-band bottom 0.99 eV above r²SCAN's, whose gap is 2.52 eV with the supercell's settings. These values leave out spin–orbit coupling, which narrows the ground state's gap by 0.21 eV. Unless it is said below, a deep level stays put while those edges move, so its depth changes by that edge's shift.", "Only the nearest neighbours are listed, so longer bonds may be left out.", "The remaining notes are on the crystal's structure and ground state.", "Where empty 5f levels set the gap, that in r²SCAN can be far narrower than a hybrid functional's, and we haven't tested it against measurement.", "With spin–orbit coupling a gap in r²SCAN is usually too narrow, so it needn't be nearer the real one than the gap without."], "caution": "Some of these results are doubtful; see the notes after them.", "structure": {"origin_choice": 2, "cell": {"a": 12.691, "b": 12.835, "c": 6.192}, "sites": [["Cs", "4e", 0.25, 0.0737, 0.4832], ["Cs", "4f", 0.5719, 0.25, 0.4926], ["U", "4c", 0, 0, 0], ["P", "4e", 0.25, 0.6328, 0.9938], ["P", "4f", 0.1313, 0.25, 0.9879], ["O", "2a", 0.25, 0.25, 0.0862], ["O", "2b", 0.25, 0.75, 0.0909], ["O", "4e", 0.25, 0.6331, 0.754], ["O", "4f", 0.1325, 0.25, 0.7483], ["O", "8g", 0.0453, 0.0118, 0.7274], ["O", "8g", 0.0811, 0.1535, 0.0942], ["O", "8g", 0.1515, 0.5849, 0.1004]], "relaxed_in": "r²SCAN", "starting_structure": "a calculated one from the Materials Project"}, "values": {"stable_charges": null, "transition_levels": null, "formation_energy_with_fermi_level_at_valence_band_top_eV": null, "formation_energy_with_fermi_level_in_mid_gap_eV": null}, "ground_state": {"method": "r²SCAN", "program": "our DFT code", "energy_above_hull_meV_per_atom": 0, "magnetic_order": "none"}, "notes_on_the_results": {"notes": ["The defect's levels aren't settled, since at a charge of −1 a run didn't finish or didn't settle.", "The study goes on without counting those runs of the defect, so none of the numbers below is settled. As the Fermi level rises through the gap, the defect's charge goes from +1 to 0. (+1/0) lies 2.81 eV above the valence-band top and 1.54 eV below the conduction-band bottom: its electron traps itself on a single U (one with 6 O neighbours). That comes from the closed shell's own orbital, counted from the band edge, which avoids the self-interaction that spreads such a carrier. This level moves with that edge, so HSE06's shift is no part of its depth.", "At a charge of +1, it has 5 O at 2.56 to 2.69 Å, where Cs had 10 O at 3.11 to 3.38 Å (of which 5 O are now 3.67 to 3.80 Å away), and lies 0.7 Å off the site. At a charge of 0 the defect has the trapped electron. 100% of its orbital is on one U. The U's 6 bonds to O, of 1.81 to 2.30 Å, lengthen by between 0.02 and 0.09 Å. Farther out, one Sr at 4.19 Å moves most, by 0.15 Å inwards.", "Formation energy, not settled: 0.31 eV with the Fermi level in mid-gap (−1.86 eV at the valence-band top and 0.95 eV at the conduction-band bottom), under the conditions of growth that favour the defect most, with chemical potentials, counted from the elements at 0 K, of −5.26 eV for Sr and −2.30 eV for Cs, in equilibrium with solid CsUO₂(PO₄) from our own calculations, solid Sr₃(PO₄)₂ from the Materials Project, solid Cs₂U(PO₄)₂ (structure by analogy) and solid SrU(PO₄)₂ (structure by analogy). Where the energy is below zero, the defect would form until it had moved the Fermi level.", "At a charge of 0 the defect can capture a hole from the valence-band top, which frees 2.81 eV. Its luminescence isn't settled, since its levels aren't, so these numbers are only for information. The atoms then move, by 3.8 amu^½ Å in mass-weighted distance, and give 0.87 eV to phonons, so the emission peaks at 1.94 eV. Of that relaxation, 0.34 eV is the correction for the cell's size, mostly for the ions' polarisation beyond it. The motion and its forces are only those within the cell. By the forces that set off that motion, the phonons' mean energy is 86 meV, and so the Huang–Rhys factor is 10. That makes the band 0.64 eV wide at half its height in the cold, and 0.67 eV at 300 K. The two states' parabolas cross 1.1 eV up, which is the classical barrier to capture without light. Any error in HSE06's gap passes into these energies.", "At a charge of −1 at least one starting structure didn't settle, or rearranged the whole cell, and is left out. Much of the conduction-band bottom lies on U, whose 5f levels r²SCAN misplaces, so the defect's levels are less sure than usual. At a charge of −1 the extra electrons spread widely from each of the search's usual starting structures that settled in PBEsol, whose conduction band lies too low. A DX centre isn't ruled out.", "The remaining notes are on the crystal's structure and ground state.", "The ground state's band edges weren't searched for again with spin–orbit coupling, so its gap with that may be too wide."], "on_the_method": {"known_error": "Twenty donors' levels were 0.15 eV from measured ones on average, but the seven deeper than 0.1 eV were 0.4 off and the worst 1.4; formation energies were 0.5 eV off for Schottky and Frenkel pairs, nearly all in halides, and a like calculation of neutral oxygen vacancies was 0.8 eV off."}}, "run_times": {"this_property": ["Our DFT code, r²SCAN single point (56 atoms, 12 k-points): 32 s on 4 vCPUs (AMD EPYC).", "Our DFT code, HSE06 single point with band energies (56 atoms, 6 k-points, bands at 1 k-point): 3.2 min on 32 vCPUs (AMD EPYC).", "Our DFT code, r²SCAN single point with band energies (56 atoms, 45 k-points, bands at 4 k-points): 20 s on 16 vCPUs (AMD EPYC).", "Our DFT code, r²SCAN DFPT Γ-point phonons, permittivity and Born charges with their ground state (56 atoms, 24 k-points, 96-point k-mesh for the field's response in a reduced basis): 73 min on 32 vCPUs (AMD EPYC).", "pydefect, finite-size charge corrections, 17 runs: 2 to 4 s each on 4 vCPUs, summing to 48 s.", "Its runs, timed or not, include those on the perfect crystal, and any on an element, but not those behind its hull of competing phases."]}}